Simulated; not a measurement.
{"series": "Core levels after a step on amorphous InGaZnO₄ with 6.9 OH per nm²: first GaL₃ binds at O–H and loses L as HL; and in this step the grafted group loses L as HL to another O–H", "what_changes": "the ligand L", "about": "These values are gathered from the members' own records, and the series may have further members that aren't given here. A pair of members is compared in the methods that have both. The methods disagree on it if two put it in opposite orders, each by more than any stated margin, and it's otherwise too close to tell if one is within that margin. Signs are counted likewise. A percentage is null where the mean size is within the margin. Agreement between methods doesn't show that they're right.", "quantities": [{"quantity": "Ga 2p3/2 binding energy from the clean face's vacuum level, in eV", "methods_and_checks": ["Plane-wave PAW DFT in VASP 6.6.1, as the difference of total energies with and without a core hole, corrected on a surface for the hole's periodic images. Each functional takes the same structure, which r²SCAN+rVV10 in our DFT code relaxed, mostly from a learned potential's proposal. Each element's binding energies are tied to one measured line, so the functionals' agreement on their size shows little, and it's their changes between members that test them. The runs have a frozen core, and on our test molecules r²SCAN's 2p shifts of Al, Si, P and S were on average 6 to 7% larger than all-electron PySCF's, by up to 0.6 eV, and some metals' were off by as large a share or more. A small shift whose initial- and final-state parts nearly cancel can be off by a larger one. A member with unlike atoms of an element gives the sort that its note names. Unless the quantity names an element, that atom can be of another element from one member to the next, as the one that binds comes first. Outside metals each face has its own zero, its vacuum level, so a change of binding energy between faces includes that of their potentials, and spectra wouldn't show it as it stands. Members can differ in their site and coverage, and their own records have the known errors."], "members": [{"member": "Et", "note": "2p3/2 of Ga in C2H5Ga, bonded to C, and to 3 O of the surface; its sort is unchecked against measurements", "r²SCAN": 1122.1, "HSE06": 1122.19, "PBEsol": 1121.94}, {"member": "Me", "note": "2p3/2 of Ga in CH3Ga, bonded to C, and to 3 O of the surface; its own record has a doubt; its sort is unchecked against measurements", "r²SCAN": 1122.23, "HSE06": 1122.32, "PBEsol": 1122.07}], "agreement": {"margin": 0.1, "all methods": {"on_each_member's_sign": {"agree": 2, "disagree": 0}, "on_each_pair's_order": {"agree": 1, "disagree": 0}}, "HSE06 against r²SCAN": {"on_each_member's_sign": {"agree": 2, "disagree": 0}, "on_each_pair's_order": {"agree": 1, "disagree": 0}, "mean_difference": 0.09, "mean_absolute_difference_as_percent_of_the_mean_size": 0.0, "mean_absolute_difference_in_changes_between_members_as_percent_of_their_mean_size": 0.0}, "PBEsol against r²SCAN": {"on_each_member's_sign": {"agree": 2, "disagree": 0}, "on_each_pair's_order": {"agree": 1, "disagree": 0}, "mean_difference": -0.16, "mean_absolute_difference_as_percent_of_the_mean_size": 0.0, "mean_absolute_difference_in_changes_between_members_as_percent_of_their_mean_size": 0.0}}}, {"quantity": "C 1s binding energy from the clean face's vacuum level, in eV", "methods_and_checks": ["Plane-wave PAW DFT in VASP 6.6.1, as the difference of total energies with and without a core hole, corrected on a surface for the hole's periodic images. Each functional takes the same structure, which r²SCAN+rVV10 in our DFT code relaxed, mostly from a learned potential's proposal. Each element's binding energies are tied to one measured line, so the functionals' agreement on their size shows little, and it's their changes between members that test them. The runs have a frozen core, and on our test molecules r²SCAN's 2p shifts of Al, Si, P and S were on average 6 to 7% larger than all-electron PySCF's, by up to 0.6 eV, and some metals' were off by as large a share or more. A small shift whose initial- and final-state parts nearly cancel can be off by a larger one. A member with unlike atoms of an element gives the sort that its note names. Unless the quantity names an element, that atom can be of another element from one member to the next, as the one that binds comes first. Outside metals each face has its own zero, its vacuum level, so a change of binding energy between faces includes that of their potentials, and spectra wouldn't show it as it stands. Members can differ in their site and coverage, and their own records have the known errors."], "members": [{"member": "Et", "note": "1s of C in C2H5Ga, bonded to 2 H, C and Ga; its sort is unchecked against measurements", "r²SCAN": 288.74, "HSE06": 288.77, "PBEsol": 288.84}, {"member": "Me", "note": "1s of C in CH3Ga, bonded to 3 H and Ga; its own record has a doubt; its sort is unchecked against measurements", "r²SCAN": 288.67, "HSE06": 288.7, "PBEsol": 288.73}], "agreement": {"margin": 0.1, "all methods": {"on_each_member's_sign": {"agree": 2, "disagree": 0}, "on_each_pair's_order": {"agree": 0, "disagree": 0, "too_close_to_tell": 1}}, "HSE06 against r²SCAN": {"on_each_member's_sign": {"agree": 2, "disagree": 0}, "on_each_pair's_order": {"agree": 0, "disagree": 0, "too_close_to_tell": 1}, "mean_difference": 0.03, "mean_absolute_difference_as_percent_of_the_mean_size": 0.0, "mean_absolute_difference_in_changes_between_members_as_percent_of_their_mean_size": null}, "PBEsol against r²SCAN": {"on_each_member's_sign": {"agree": 2, "disagree": 0}, "on_each_pair's_order": {"agree": 0, "disagree": 0, "too_close_to_tell": 1}, "mean_difference": 0.08, "mean_absolute_difference_as_percent_of_the_mean_size": 0.0, "mean_absolute_difference_in_changes_between_members_as_percent_of_their_mean_size": null}}}, {"quantity": "shift from the substrate's own line, of a surface atom that the species has changed, in eV", "methods_and_checks": ["Plane-wave PAW DFT in VASP 6.6.1, as the difference of total energies with and without a core hole, corrected on a surface for the hole's periodic images. Each functional takes the same structure, which r²SCAN+rVV10 in our DFT code relaxed, mostly from a learned potential's proposal. Each element's binding energies are tied to one measured line, so the functionals' agreement on their size shows little, and it's their changes between members that test them. The runs have a frozen core, and on our test molecules r²SCAN's 2p shifts of Al, Si, P and S were on average 6 to 7% larger than all-electron PySCF's, by up to 0.6 eV, and some metals' were off by as large a share or more. A small shift whose initial- and final-state parts nearly cancel can be off by a larger one. A member with unlike atoms of an element gives the sort that its note names. Unless the quantity names an element, that atom can be of another element from one member to the next, as the one that binds comes first. Outside metals each face has its own zero, its vacuum level, so a change of binding energy between faces includes that of their potentials, and spectra wouldn't show it as it stands. Members can differ in their site and coverage, and their own records have the known errors."], "members": [{"member": "Et", "note": "1s of surface O bonded to Ga and In, and to Ga of the species; its sort is unchecked against measurements", "r²SCAN": 0.66, "HSE06": 0.71, "PBEsol": 0.69}, {"member": "Me", "note": "1s of surface O bonded to Ga and In, and to Ga of the species; its own record has a doubt; its sort is unchecked against measurements", "r²SCAN": 0.71, "HSE06": 0.75, "PBEsol": 0.74}], "agreement": {"margin": 0.1, "all methods": {"on_each_member's_sign": {"agree": 2, "disagree": 0}, "on_each_pair's_order": {"agree": 0, "disagree": 0, "too_close_to_tell": 1}}, "HSE06 against r²SCAN": {"on_each_member's_sign": {"agree": 2, "disagree": 0}, "on_each_pair's_order": {"agree": 0, "disagree": 0, "too_close_to_tell": 1}, "mean_difference": 0.045, "mean_absolute_difference_as_percent_of_the_mean_size": 6.6, "mean_absolute_difference_in_changes_between_members_as_percent_of_their_mean_size": null}, "PBEsol against r²SCAN": {"on_each_member's_sign": {"agree": 2, "disagree": 0}, "on_each_pair's_order": {"agree": 0, "disagree": 0, "too_close_to_tell": 1}, "mean_difference": 0.03, "mean_absolute_difference_as_percent_of_the_mean_size": 4.4, "mean_absolute_difference_in_changes_between_members_as_percent_of_their_mean_size": null}}}]}